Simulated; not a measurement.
{"title": "HCl breaking the Si–Si dimer bond of (*Si)₂(*SiH)Si(OCH₃), on Si(100)-(2×1), with one H on each dimer atom", "sort": "cleavage of a dimer bond", "process": "chemical etching, by neutral molecules or atoms in a vacuum, with no ions, light or solvent", "equation": "(*Si)₂(*SiH)Si(OCH₃) + HCl(g) → (*Si)₂SiCl(OCH₃) + *SiH₂", "notation": "A star marks an atom that is bound to the rest of the solid, a dot a dangling bond, and (g) one molecule or atom in the gas.", "surface": "Si(100)-(2×1), with one H on each dimer atom. On the reacting Si atom, OCH₃ took the place of H.", "molecules": ["HCl, hydrogen chloride"], "series": [{"series": "A molecule breaks one of a surface atom's bonds (the proton's relay: none; the surface: Si(100)-(2×1), with one H on each dimer atom; the site: 1; the bond: to *SiH (a dimer bond); the atom's end groups: (OCH₃); the atom's bonds to the solid: 3)", "what_changes": "the etchant", "here": "HCl"}, {"series": "A molecule breaks one of a surface atom's bonds (the etchant: HCl; the proton's relay: none; the surface: Si(100)-(2×1), with one H on each dimer atom; the site: 1; the bond: to *SiH (a dimer bond); the atom's bonds to the solid: 3)", "what_changes": "the atom's end groups", "here": "(OCH₃)"}, {"series": "A molecule breaks one of a surface atom's bonds (the etchant: HCl; the proton's relay: none; the atom's end groups: (OCH₃); the atom's bonds to the solid: 3; the kind of bond: one to the solid)", "what_changes": "the surface and its site", "here": "Si(100)-(2×1), with one H on each dimer atom; site 1; (*Si)₂(*SiH)Si(OCH₃); bond to *SiH (a dimer bond)"}], "method": {"slab": "The slab was cut from the bulk crystal, with 7 atomic layers and an H-capped back. The lowest 2 layers and their H are held. For this record DFT relaxed all but the 32 held atoms of the slab's 84 (Si₅₆CH₂₆O), in a periodic cell of 10.87 by 10.87 Å at 90° (1.18 nm²) that is 27.5 Å high. The cell's sides and the held atoms' places were set beforehand, with our DFT code, another plane-wave PAW code.", "dft": "Plane-wave PAW DFT in VASP 6.6.1, with a cutoff of 500 eV, a 2×2 mesh of k-points shifted from Γ by 0.5 and 0.5 of a step, Gaussian smearing of 0.01 eV and a dipole correction. Each gas is one molecule in a box, at the same cutoff. The PAW datasets are VASP's C_GW_new, Cl_h, H_GW, O_GW_new and Si, whose projectors are applied in real space on slabs. Structures were converged on r²SCAN+rVV10's own forces, to 0.03 eV/Å unless a doubt says otherwise, by our optimiser, in which a learned potential only chooses the next point. Each energy is then a single point from a fresh start, with its total moment held at a whole number. Where a closed shell on a slab had orbitals that polarise easily, or a narrow gap, a start with opposed moments was tried too, and a triplet if that won, if the gap was narrow or, in r²SCAN+rVV10, if one atom had filled and empty levels close together. A molecule with a small gap was tried at other total moments. Other methods began from r²SCAN+rVV10's moments, and on a slab kept an open shell's total. The lowest state is given, and that search can miss a lower one. The values in HSE06-D3(BJ), rev-vdW-DF2 and RPBE are such single points on r²SCAN+rVV10's structures, and not those methods' own minima or saddles. RPBE has no dispersion term, so can put a state that dispersion binds, as it does a large adsorbed molecule, far too high. Short launches in RPBE start each run, seed its spins, and print the charges of r²SCAN+rVV10's orbitals, which they then hold still. Their energies and forces, of which VASP can warn, aren't used. HSE06's exact exchange is on VASP's coarser grid (PRECFOCK = Fast), which by an estimate puts about 1% of such cases off by 0.02 to 0.05 eV, or over 10% of a small value.", "search": "Paths were searched with the potential PET-MAD (PET-MAD-S 1.6, learned from r²SCAN without spin), with D3(BJ) added. From 1 choice of reacting atoms it relaxed 112 poses with the bonds half made, tried to climb from 16 of them to saddles, and drove the bonds from 10 other starts, and found 14 paths, repeats included. 3 of the lowest paths were then tried in DFT. The record gives one that runs downhill from the gas if there is one, and otherwise the lowest, preferring those without side reactions. Each saddle has a negative curvature in DFT, and was followed down on both sides. A lower path, or another reaction altogether, may exist. Any barrier between the gas and the path's start wasn't searched for in DFT. Beside those counts, a second search from 40 new starts, with another learned potential, offered DFT no further path. The lowest product was also sought by a second search, from new starts.", "clusters": "A value “on a cluster” is the slab's in HSE06-D3(BJ), plus the named method's less HSE06-D3(BJ)'s on H15ClOSi9, which is cut from each structure around the reacting atoms, with H on its 13 cut bonds. A gas is its own cluster. Those runs are PySCF's, all-electron and scalar-relativistic (X2C), with density fitting and no counterpoise correction. The functionals are in x2c-TZVPPall with added diffuse functions, and the VV10 and rVV10 terms are evaluated on densities that were converged without them. Whatever the cluster leaves out, such as most of a molecule's binding by dispersion, stays the hybrid's. As a test of the cut, the change from r²SCAN+rVV10 to HSE06-D3(BJ) in the barrier differs by 0.02 eV between cluster and slab, or 1% of that value. In six steps of deposition, ωB97M-V's values on a cluster lay a mean 0.07 eV (6%) from its values on the whole slab in our DFT code, mostly binding more, and 0.19 eV (25%) for one adsorption.", "zero_point_terms": "They are harmonic, from the vibrations of 10 atoms at and around the reacting bonds, with all the others held. DFT's are from central differences of 0.03 Å, which soften the turning of an X–H, so that a free H₂'s or HF's reads up to about 200i cm⁻¹. "}, "known_errors": ["Where 17 saddles from the same search were set against experiments, mostly for small molecules on silicon and metals, r²SCAN+rVV10's energy from the gas was off by 0.38 eV on average (70% of their mean size), and too low in 16. Against seven measured activation energies of eliminations from silanes, halodisilanes and germanes in the gas, r²SCAN+rVV10 with zero-point terms was off by 0.18 eV on average (8%), and missed our mark on the changes between like reactions (0.28 eV off, or about 100% of their mean size). On those molecules ωB97M-V (7%) and CCSD(T) (5%) met our marks. The highest step of one atom's removal didn't predict the measured activation energies of eight whole etches of Si and SiO₂, and missed our mark. Three of those, all by halogens or their atoms, had a stage for which no path to a stable product was found, and the other five were off by 0.8 eV on average (about 80%). These checks, and any counts of repeated searches, are from calculations in our DFT code, another code. The quickest 26 of 28 steps that were searched afresh in both codes had the same sort of outcome, though in one a search found only a part of the path. Their r²SCAN+rVV10 barriers and other energies differed by a mean 0.018 eV (under 2%), and by at most 0.05 eV but for two reaction energies (0.13 and 0.28 eV), whose searches probably found different products. The other 2 weren't compared.", "In a random 44 steps with a whole barrier, a harder search from another seed moved that by a mean 0.04 eV (3%), and lowered no highest saddle by over 0.05 eV, but in two it found only a barrier 0.3 or 0.5 eV (5 or 48%) higher. Of eight with a partial or stray path, it lowered one by 1.05 eV (75% of those barriers' mean). Of 11 with no barrier, it gave a saddle in one. ", "Energies are electronic ones, extrapolated to no smearing, with no zero-point, thermal or entropy terms and no spin–orbit coupling. They hold for this slab and coverage, and the slab's size wasn't varied for this case."], "doubts": ["This is the flat monohydride, whereas a wafer that was last cleaned in HF is rougher and richer in H."], "reacting_bonds": {"mechanism_searched": "The reacting Si atom gains Cl, and the Si atom from which it parts gains H.", "site_and_mechanism": "directly", "bonds_to_form": ["Si49–Cl85", "Si52–H86"], "bonds_to_break": ["Cl85–H86", "Si49–Si52"]}, "outcome": "One saddle was found on the path.", "values": [{"quantity": "barrier", "definition": "The energy of the saddle less that of the path's start.", "eV": {"r²SCAN+rVV10": 1.31, "HSE06-D3(BJ)": 1.44, "rev-vdW-DF2": 1.21, "RPBE": 1.43, "ωB97M-V on a cluster": 1.52}, "agreement": "The slab's 3 methods with dispersion span 0.23 eV, or 18% of r²SCAN+rVV10's value.", "zero_point_term_to_add_eV": {"r²SCAN+rVV10": -0.09}}, {"quantity": "saddle's energy from the gas", "definition": "The energy of the saddle less that of the reactants apart. It's negative where the saddle lies below the gas's level.", "eV": {"r²SCAN+rVV10": 0.94, "HSE06-D3(BJ)": 1.06, "rev-vdW-DF2": 0.84, "RPBE": 1.38, "ωB97M-V on a cluster": 1.2}, "agreement": "The slab's 3 methods with dispersion agree on the sign, and span 0.22 eV, or 23% of r²SCAN+rVV10's value. RPBE, without dispersion, has the same sign as r²SCAN+rVV10.", "zero_point_term_to_add_eV": {"r²SCAN+rVV10": -0.04}}, {"quantity": "reverse barrier", "definition": "The energy of the saddle less that of the path's end.", "eV": {"r²SCAN+rVV10": 1.96, "HSE06-D3(BJ)": 2.05, "rev-vdW-DF2": 1.78, "RPBE": 1.63, "ωB97M-V on a cluster": 2.32}, "agreement": "The slab's 3 methods with dispersion span 0.27 eV, or 14% of r²SCAN+rVV10's value.", "zero_point_term_to_add_eV": {"r²SCAN+rVV10": -0.11}}, {"quantity": "adsorption energy", "definition": "The energy of the path's start less that of the reactants apart. It's negative where the gas binds, before it reacts. Only places near the reacting sites were searched.", "eV": {"r²SCAN+rVV10": -0.37, "HSE06-D3(BJ)": -0.38, "rev-vdW-DF2": -0.37, "RPBE": -0.05, "ωB97M-V on a cluster": -0.32}, "agreement": "The slab's 3 methods with dispersion agree on the sign, and span 0.01 eV, or 3% of r²SCAN+rVV10's value. RPBE, without dispersion, has the same sign as r²SCAN+rVV10.", "zero_point_term_to_add_eV": {"r²SCAN+rVV10": 0.05}}, {"quantity": "reaction energy", "definition": "The energy of the path's end less that of the reactants apart. It's negative where the step releases energy. The product is the minimum in which this path ends, and may not be the lowest.", "eV": {"r²SCAN+rVV10": -1.02, "HSE06-D3(BJ)": -0.99, "rev-vdW-DF2": -0.94, "RPBE": -0.25, "ωB97M-V on a cluster": -1.12}, "agreement": "The slab's 3 methods with dispersion agree on the sign, and span 0.08 eV, or 8% of r²SCAN+rVV10's value. RPBE, without dispersion, has the same sign as r²SCAN+rVV10.", "zero_point_term_to_add_eV": {"r²SCAN+rVV10": 0.07}}], "rate_constants": {"about": "log₁₀ of rates in s⁻¹ over one saddle at one site, by harmonic transition-state theory. Each takes its method's energies, and r²SCAN+rVV10's quantum vibrations of the atoms that the zero-point terms cover, with those under 50 cm⁻¹ raised to that. The spread is that of the methods with dispersion. It isn't the whole error, since tunnelling, other paths, anharmonic motion and the other atoms' entropy are left out. None is given where a barrier is too low for the theory, or from a molecule that the method binds by under 3kT. They haven't been checked against measurements, and aren't rates of growth or etching.", "tables": [{"of": "From the gas over the saddle. It's for a free site and an ideal gas at 1 Torr, and holds while adsorbed molecules mostly desorb again. None is given where they would mostly fill the site.", "rates": [{"celsius": 25, "log10_per_second": {"r²SCAN+rVV10": -12.4, "HSE06-D3(BJ)": -14.4, "rev-vdW-DF2": -10.8, "RPBE": -19.9, "ωB97M-V on a cluster": -16.8}, "spread_in_decades": 6.0}, {"celsius": 250, "log10_per_second": {"r²SCAN+rVV10": -5.8, "HSE06-D3(BJ)": -6.9, "rev-vdW-DF2": -4.9, "RPBE": -10.1, "ωB97M-V on a cluster": -8.3}, "spread_in_decades": 3.4}, {"celsius": 600, "log10_per_second": {"r²SCAN+rVV10": -2.1, "HSE06-D3(BJ)": -2.8, "rev-vdW-DF2": -1.6, "RPBE": -4.7, "ωB97M-V on a cluster": -3.6}, "spread_in_decades": 2.0}]}, {"of": "From the path's start over the saddle. The molecule can desorb instead, so this doesn't rank gases by how readily they react.", "rates": [{"celsius": 25, "log10_per_second": {"r²SCAN+rVV10": -8.4, "HSE06-D3(BJ)": -10.6, "rev-vdW-DF2": -6.7, "RPBE": null, "ωB97M-V on a cluster": -11.9}, "spread_in_decades": 5.2}, {"celsius": 250, "log10_per_second": {"r²SCAN+rVV10": 0.6, "HSE06-D3(BJ)": -0.6, "rev-vdW-DF2": 1.6, "RPBE": null, "ωB97M-V on a cluster": -1.4}, "spread_in_decades": 3.0}, {"celsius": 600, "log10_per_second": {"r²SCAN+rVV10": 5.5, "HSE06-D3(BJ)": 4.7, "rev-vdW-DF2": 6.0, "RPBE": null, "ωB97M-V on a cluster": 4.2}, "spread_in_decades": 1.8}]}, {"of": "Backwards from the path's end over the saddle.", "rates": [{"celsius": 25, "log10_per_second": {"r²SCAN+rVV10": -18.6, "HSE06-D3(BJ)": -20.1, "rev-vdW-DF2": -15.6, "RPBE": -13.1, "ωB97M-V on a cluster": -24.7}, "spread_in_decades": 9.1}, {"celsius": 250, "log10_per_second": {"r²SCAN+rVV10": -4.9, "HSE06-D3(BJ)": -5.8, "rev-vdW-DF2": -3.2, "RPBE": -1.8, "ωB97M-V on a cluster": -8.4}, "spread_in_decades": 5.2}, {"celsius": 600, "log10_per_second": {"r²SCAN+rVV10": 2.4, "HSE06-D3(BJ)": 1.9, "rev-vdW-DF2": 3.4, "RPBE": 4.3, "ωB97M-V on a cluster": 0.3}, "spread_in_decades": 3.1}]}]}, "notes": ["A separate search over sites and conformers found no product of this equation alone that lies more than 0.05 eV below this path's."], "states": {"about": "All of these are r²SCAN+rVV10's, unless a key names another method. An atom's number is its place in the cell, and a bonded neighbour is any atom within about 1.3 times the sum of the covalent radii, which at a saddle can be a mere contact. Energies count from the surface before the step, with any arriving gas far away. An imaginary wavenumber is from DFT's curvature along a direction that the optimiser's model gave, so its size is roughly a lower limit. Stiff vibrations are the harmonic ones above 1300 cm⁻¹, of the atoms around the reacting bonds alone. A slab's gap and edges are those of the whole thin slab at its k-points, surface states and underside included, so they aren't the material's own. Those points omit Γ, so they can overstate even the slab's gap, and serve only to compare states. Where a molecule has no bound empty level, its LUMO is a state of its box. The dipole is the whole cell's, and is positive where its positive end is on top. Bader's charges are left out where their basins were doubtful, and on a slab with covalent bonds between like atoms, where their signs can mislead. Hirshfeld's are on another scale, and are usually several times smaller. ", "in_order": [{"state": "the surface before the step", "is": "a minimum", "lengths_Å": {"Si49–Si52": 2.4}, "stiff_vibrations_per_cm": [2161], "bonded_neighbours_Å": {"Si49": "O80 1.65, Si41 2.37, Si48 2.37, Si52 2.40", "Si52": "H75 1.49, Si44 2.35, Si43 2.35, Si49 2.40"}, "hirshfeld_charges_e": {"Si49": 0.17, "Si52": 0.07}, "gap_eV": {"r²SCAN+rVV10": 1.65, "HSE06-D3(BJ)": 2.08}, "band_edges_from_the_vacuum_eV": {"r²SCAN+rVV10": {"highest_filled": -5.19, "lowest_empty": -3.55}, "HSE06-D3(BJ)": {"highest_filled": -5.44, "lowest_empty": -3.36}}, "dipole_e_Å": 0.06}, {"state": "the arriving gas", "is": "a molecule of HCl", "lengths_Å": {"Cl85–H86": 1.28}, "stiff_vibrations_per_cm": [2979], "bonded_neighbours_Å": {"Cl85": "H86 1.28", "H86": "Cl85 1.28"}, "hirshfeld_charges_e": {"Cl85": -0.11, "H86": 0.11}, "homo_lumo_gap_eV": {"r²SCAN+rVV10": 7.79, "HSE06-D3(BJ)": 8.3}}, {"state": "the path's start", "is": "a minimum", "energy_eV": -0.37, "lengths_Å": {"Si49–Cl85": 4.0, "Si52–H86": 3.45, "Cl85–H86": 1.32, "Si49–Si52": 2.4}, "stiff_vibrations_per_cm": [2178, 2388], "bonded_neighbours_Å": {"Si49": "O80 1.68, Si48 2.36, Si41 2.36, Si52 2.40", "Si52": "H75 1.49, Si43 2.35, Si44 2.35, Si49 2.40", "Cl85": "H86 1.32", "H86": "Cl85 1.32"}, "hirshfeld_charges_e": {"Si49": 0.17, "Si52": 0.07, "Cl85": -0.14, "H86": 0.07}, "gap_eV": {"r²SCAN+rVV10": 1.65, "HSE06-D3(BJ)": 2.09}, "dipole_e_Å": -0.19}, {"state": "the saddle", "is": "a saddle", "energy_eV": 0.94, "lengths_Å": {"Si49–Cl85": 3.16, "Si52–H86": 1.73, "Cl85–H86": 1.8, "Si49–Si52": 2.93}, "angles_deg": {"H86–Cl85–Si49": 30, "Si52–Si49–Cl85": 62, "Cl85–H86–Si52": 126, "Si49–Si52–H86": 36}, "imaginary_wavenumber_per_cm": 691, "stiff_vibrations_per_cm": [1331, 2191], "bonded_neighbours_Å": {"Si49": "O80 1.63, H86 1.82, Si48 2.34, Si41 2.36, Si52 2.93", "Si52": "H75 1.49, H86 1.73, Si43 2.35, Si44 2.35, Si49 2.93", "Cl85": "none", "H86": "Si52 1.73, Si49 1.82"}, "hirshfeld_charges_e": {"Si49": 0.24, "Si52": 0.13, "Cl85": -0.21, "H86": -0.03}, "gap_eV": {"r²SCAN+rVV10": 1.72, "HSE06-D3(BJ)": 2.15}, "dipole_e_Å": -0.25}, {"state": "the path's end", "is": "a minimum", "energy_eV": -1.02, "lengths_Å": {"Si49–Cl85": 2.08, "Si52–H86": 1.48, "Cl85–H86": 2.67, "Si49–Si52": 4.42}, "stiff_vibrations_per_cm": [2152, 2232], "bonded_neighbours_Å": {"Si49": "O80 1.65, Cl85 2.08, Si48 2.34, Si41 2.35", "Si52": "H86 1.48, H75 1.49, Si43 2.35, Si44 2.35", "Cl85": "Si49 2.08", "H86": "Si52 1.48"}, "hirshfeld_charges_e": {"Si49": 0.24, "Si52": 0.11, "Cl85": -0.07, "H86": -0.07}, "gap_eV": {"r²SCAN+rVV10": 1.72, "HSE06-D3(BJ)": 2.16}, "dipole_e_Å": 0.09}]}, "structures": {"about": "Positions in Å of the reacting groups and the atoms that hold them, with the vacuum along +z. The minima and saddles are r²SCAN+rVV10's. The slab is periodic in its plane, so two bonded atoms may be printed a cell apart.", "the path's start": "Si41 4.16 6.72 13.72; Si43 4.00 1.43 13.71; Si44 6.73 4.15 13.73; Si48 1.43 4.00 13.72; Si49 3.26 4.89 14.91; Si52 4.96 3.19 14.94; H75 5.30 2.82 16.33; O80 2.90 5.27 16.51; Cl85 5.31 5.42 18.31; H86 4.23 5.32 17.55", "the saddle": "Si41 4.18 6.76 13.77; Si43 3.97 1.42 13.68; Si44 6.75 4.16 13.76; Si48 1.42 3.95 13.67; Si49 2.99 5.11 14.96; Si52 5.06 3.05 14.96; H75 5.48 2.44 16.26; O80 2.12 5.57 16.26; Cl85 5.26 5.31 17.14; H86 4.44 4.42 15.81", "the path's end": "Si41 4.15 6.76 13.72; Si43 4.03 1.39 13.75; Si44 6.77 4.12 13.74; Si48 1.36 4.04 13.72; Si49 2.64 5.51 15.01; Si52 5.77 2.39 14.98; H75 6.82 1.33 14.89; O80 1.65 6.53 15.84; Cl85 3.65 4.44 16.48; H86 5.57 2.59 16.43"}, "run_times": ["relaxations with the learned potential PET-MAD and D3(BJ) (84 atoms): 124 s on 8 vCPUs (AMD EPYC).", "search for the step's paths with the learned potential PET-MAD and D3(BJ) (86 atoms): 2,895 s on 16 vCPUs (AMD EPYC).", "starts for a second search with the learned potential PET-MAD and D3(BJ) (86 atoms): 304 s on 8 vCPUs (AMD EPYC).", "searches for saddles and their ends with a learned potential, and not DFT (86 atoms): 64 s on one shared H100.", "search for the lowest product with the learned potential PET-MAD and D3(BJ) (86 atoms): 445 s on 16 vCPUs (AMD EPYC).", "first guesses at the step's saddles with the learned potential PET-MAD and D3(BJ) (86 atoms): 396 s on 16 vCPUs (AMD EPYC).", "relaxations with a learned potential, and not DFT (86 atoms): 50 s on one shared H100.", "checks of the proposed structures with the learned potential PET-MAD and D3(BJ) (86 atoms): 16 s on 8 vCPUs (AMD EPYC).", "single points of a molecule or a capped cluster in HSE06-D3(BJ), ωB97M-V, r²SCAN+rVV10, in a triple-zeta basis, in PySCF, 4 runs (24 to 26 atoms): 180 to 330 s each on 16 vCPUs (AMD EPYC).", "single points of a molecule or a capped cluster in HSE06-D3(BJ), ωB97M-V, r²SCAN+rVV10, in a triple-zeta basis, in PySCF (2 atoms): 6 s on 8 vCPUs (AMD EPYC)."]}